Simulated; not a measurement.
{"formula": "Sc3Co2Ge3", "space_group": "Cmcm", "property": "magnetocrystalline anisotropy and orbital moments", "method": {"name": "r²SCAN with spin–orbit coupling, in the projected form, by second variation, summed by tetrahedra, without the spins' canting", "program": "dft", "known_error": "On 20 ferromagnetic metals in our tests, given their measured structures and orders, it had the measured easy direction for 16 and the anisotropy constant within a factor of two for 10, but another order can reverse its sign. r²SCAN has no unique form for spins that can tilt. On 60 random magnets with small cells, in the DFT code but with smearing, older PAW data and coarser k-meshes, the spin–orbit part in its multicollinear form, which we trust less, differed from the projected form's by a median of 21%, and had the other sign for 6."}, "notes": ["The anisotropy is for 0 K, and includes the dipolar energy. We haven't tested the orbital moments against measurements.", "An element's sites are numbered as they come in the structure.", "The remaining notes are on the crystal's structure and ground state.", "r²SCAN puts the magnetic metals Cr, Fe and Co too low in energy beside many of their compounds, so one that has been made can seem unstable, most of all where that element is among its competing phases.", "r²SCAN can give a metal moments that are too large, or that the real one lacks, and can choose the wrong order."], "structure": {"cell": {"a": 4.029, "b": 9.962, "c": 13.129}, "sites": [["Sc", "4c", 0, 0.1429, 0.25], ["Sc", "8f", 0, 0.4179, 0.1108], ["Co", "8f", 0, 0.2873, 0.5874], ["Ge", "4c", 0, 0.8413, 0.25], ["Ge", "8f", 0, 0.116, 0.0429]], "relaxed_in": "r²SCAN", "starting_structure": "a measured one from the Crystallography Open Database"}, "values": {"anisotropy_constant_MJ_per_m3": 0.17, "anisotropy_energy_meV_per_magnetic_atom": 0.069, "easy_axis": "b", "hard_axis": "a", "direction_is_clear_of_the_k_point_error": true, "orbital_moments_μB": {"spins along b": {"Sc1": -0.015, "Sc2": -0.006, "Co": 0.06}, "spins along c": {"Sc1": -0.005, "Sc2": 0.0, "Co": 0.05}}}, "ground_state": {"method": "r²SCAN", "program": "dft", "energy_above_hull_meV_per_atom": 12, "magnetic_order": "antiferromagnetic"}, "notes_on_the_results": {"notes": ["In the calculated order, spins are parallel out to 4.27 Å, and opposed in all of the Co–Co pairs at 4.82 Å and in all at 5.37 Å. The real crystal's pattern can be another.", "Spin–orbit coupling is added to the collinear state by second variation. In r²SCAN the spin moments within atomic spheres are Sc1 ±0.07, Co ±1.08 μB.", "The easiest direction is b. Spins along c cost 0.069 meV per magnetic atom more, and along a, the hardest, 0.123. The barrier between the first two is K = 0.168 MJ/m³, to within about 0.007 from the k-points and how they are summed.", "In meV per magnetic atom, the energy along c less that along b is made of +0.077 from spin–orbit coupling in second variation with smearing, −0.002 from removing the smearing and −0.006 from the dipolar fields between the atoms (without a sample's shape). Half the change in each element's spin–orbit energy is Sc −0.001, Co +0.069, Ge +0.007. That splits what two elements cause together equally between them, and would add up to the first part if second order were exact.", "Orbital moments are means over a site's atoms, projected on orthogonalised (Löwdin) atomic orbitals, in second variation, and positive where parallel to the atom's spin.", "The dipolar part is summed over the spin density of the run without spin–orbit coupling. It leaves out each atom's field on itself, taking an atom to be all the points that lie nearest to it.", "In its projected form, r²SCAN sees the spin density only along the direction that is being tested, so a tilt of the spins away from that direction has no exchange field. Symmetry lets the spins cant when they lie along some of these directions. The projected form leaves out the energy of that canting, which can exceed the whole anisotropy, and reverse its sign.", "The finest k-mesh has 864 points. The directions' energies are summed on it by tetrahedra, which have no smearing but converge more slowly with the k-mesh. The density, the spin and orbital moments and the elements' shares have a Gaussian smearing of 0.1 eV. The PAW data and the cutoff, of 561 eV, are the defaults of the DFT code."]}, "run_times": {"this_property": ["r²SCAN single point (32 atoms, 108 k-points, spin-polarised): 44 s on 16 vCPUs (Intel Xeon).", "NumPy and SciPy, dipolar sum over the spin density: 9 s on 16 vCPUs (Intel Xeon).", "r²SCAN single point with force-theorem magnetic anisotropy, continued from the converged state (32 atoms, 108 k-points, 864-point k-mesh for the non-self-consistent bands, spin-polarised): 11 min on 16 vCPUs (Intel Xeon).", "Together these used 3.2 vCPU-hours."]}}